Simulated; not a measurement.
{"formula": "K3NaHg2F9", "space_group": "P-3m1", "property": "electric field gradients and quadrupole couplings", "method": {"name": "r²SCAN", "program": "dft", "known_error": "These runs use the DFT code's usual PAW data, as the ground state did."}, "notes": ["The gradients are for atoms at rest. Vzz is the tensor's principal value of largest size. A coupling is the size of eQVzz/h, for the isotope's tabulated quadrupole moment Q (Stone, IAEA, INDC(NDS)-0833, 2021). A site's number counts its element's sites in the structure's order.", "Spin–orbit coupling is left out, which can move the gradients at and beside Hg. In our tests it moved some heavy elements' by next to nothing, and Bi's in Bi₂Se₃ by over half.", "We haven't compared a gradient at Hg with measurement, so the known error doesn't cover it.", "The gradients are those of the magnetic state, whose order, uneven filling of the orbitals or slight distortion can give a site a gradient or an asymmetry that the structure's symmetry forbids. Where it makes a site's atoms differ, the largest is given. An NQR line leaves out the hyperfine field of that order, which would split it.", "The remaining notes are on the crystal's structure and ground state.", "Without a U, r²SCAN can turn an insulating oxide or halide with moments into a metal.", "r²SCAN can give a metal moments that are too large, or that the real one lacks, and can choose the wrong order."], "caution": "The crystal's structure or ground state is in some doubt; see the notes after the results.", "structure": {"cell": {"a": 6.181, "c": 7.667}, "sites": [["K", "1a", 0, 0, 0], ["K", "2d", "1/3", "2/3", 0.3637], ["Na", "1b", 0, 0, 0.5], ["Hg", "2d", "1/3", "2/3", 0.8274], ["F", "3e", 0.5, 0, 0], ["F", "6i", 0.1661, 0.8339, 0.6669]], "relaxed_in": "r²SCAN", "starting_structure": "a calculated one from the Alexandria database"}, "values": {"sites": {"K1": {"Vzz_1e21_V_per_m2": -0.75, "asymmetry": 0.0, "isotope": "39K", "quadrupole_coupling_size_MHz": 1.09, "highest_NQR_line_MHz": 0.544}, "K2": {"Vzz_1e21_V_per_m2": 0.43, "asymmetry": 0.0, "isotope": "39K", "quadrupole_coupling_size_MHz": 0.629, "highest_NQR_line_MHz": 0.315}, "Na": {"Vzz_1e21_V_per_m2": -0.17, "asymmetry": 0.0, "isotope": "23Na", "quadrupole_coupling_size_MHz": 0.427, "highest_NQR_line_MHz": 0.213}, "Hg": {"Vzz_1e21_V_per_m2": 0.97, "asymmetry": 0.0, "Vzz_axis": "along c", "isotope": "201Hg", "quadrupole_coupling_size_MHz": 9.1, "highest_NQR_line_MHz": 4.55}, "F1": {"Vzz_1e21_V_per_m2": 16.2, "asymmetry": 0.03}, "F2": {"Vzz_1e21_V_per_m2": 9.8, "asymmetry": 0.01}}}, "ground_state": {"method": "r²SCAN", "program": "dft", "energy_above_hull_meV_per_atom": 28, "magnetic_order": "ferromagnetic", "kind_of_order_is_decided_in_this_method": false}, "notes_on_the_results": {"notes": ["At K1, K2, Na, F1 and F2, a coarser mesh of k-points may change the gradient by up to a quarter, or by 0.04 × 10²¹ V/m² where it is small.", "The remaining notes are on the crystal's structure and ground state.", "The magnetic order is undecided, since the lowest states are too close to rank with confidence.", "The Hg ions lie on a symmetry axis and, by a rough count from the net moment, may have their d level partly filled, and no run started from a Jahn–Teller distortion that alternates from ion to ion. So r²SCAN could have missed a gap that needs such a distortion, or an order of the orbitals or charges.", "The ground state's Fermi level lies about 0.2 eV below a gap of about 2.6 eV, with 1 hole between them for every 15 atoms."]}, "run_times": {"this_property": ["r²SCAN single point with electric field gradients (15 atoms, 972 k-points, spin-polarised): 39 s on 16 vCPUs (Intel Xeon).", "r²SCAN single point with electric field gradients on a coarser k-mesh as a check (15 atoms, 448 k-points, spin-polarised): 50 s on 4 vCPUs (Intel Xeon).", "Together these used 14 vCPU-minutes."]}}